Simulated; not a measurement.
{"material": "amorphous SiO₂/largely crystalline HfO₂ with an oxide layer of 50% Gd and 50% La, at 10.9×10¹⁴ cations/cm²", "family": "thinner and thicker dipole layers between amorphous silica and largely crystalline hafnia", "design": {"dopant": "Gd", "codopant": "La", "share": 50, "cations": 12}, "added_cations_1e14_per_cm2": {"Gd": 5.44, "La": 5.44}, "method": "Learned potentials made this structure. NEP89 quenched the two films, and PET-MAD relaxed them, and then, with every mass set to 25 u, melted the middle of the stack at 5000 K, held it at 3200 K for 4.5 ps, cooled it to 1400 K in 9 ps and then to 100 K, and relaxed it. r²SCAN in VASP at 420 eV (PAW, Γ point, dipole correction) then relaxed it for up to 12 steps, towards 0.12 eV/Å. Atoms tagged 0 stayed where the potentials put them, and those tagged 2 moved as one body. A threshold shift is the vacuum step of a blank, which is the same stack with a layer of HfO₂, less this stack's. The learned potential is poor for open 4f shells, so it melted Y in place of Gd, and only the DFT relaxation tells the two apart. There Gd is trivalent, with its 4f electrons held in the core, so their levels are left out of the gap. Our DFT code has no PAW file of Eu, Gd or Yb with 4f in the core, so VASP calculated these cells. The undoped ones are our DFT code's. The blank's layer has as many cations as this one. What HSE06 adds to the blank is taken from a blank with eight. No cell was tested for whether bonds still join the silica to the hafnia.", "check_against_measurements": "At this dose the method failed its check. With La, Al and Y, mean shifts from the blank were 0.37 V off, where predicting no shift gives 0.29, though the three came out in the measured order. From the stack with no layer, which wasn't the check's zero, they were 0.20 V off. The measured values were interpolated or scaled from other doses, and the other elements and quantities are unchecked at this one. Measured with Gd alone, in other stacks: about −0.35 V from a cap of unknown dose, though +0.11 V without the gate's silicon overlayer (Caraveo-Frescas et al., Applied Physics Letters, 2012). Measured with La alone, in other stacks: −55 mV for each 10¹⁴/cm² (Suarez-Segovia et al., IEEE Electron Device Letters), and −0.35 V from a cap of unknown dose (Sato et al., VLSI Symposium 2008).", "limits": "There is no silicon channel, gate metal or fixed charge, and the layer was put at the interface by hand. The potentials have no explicit long-range electrostatics. PET-MAD's energies favour large dipoles more than r²SCAN's do, so it probably exaggerates differences between layers. The slab's free faces can set its gap. The melt's height is fixed by an assumed volume for each oxide, which the added thickness mostly repeats.", "note": "This is one small glass. Its step scatters from glass to glass by 0.6 to 1.2 V, depending on the layer, so only the mean of many is a prediction. A state's shares are of its weight inside VASP's PAW spheres, and another division would give other shares.", "zero_of_the_shifts": "The blank only adds HfO₂ to HfO₂, which should shift nothing, yet its vacuum step lies 0.41 ± 0.05 V from that of the stack with no layer, for an unknown cause. So the zero of these shifts is unsure by about that much, and those from the blank were mostly more negative than the measured ones.", "threshold_shift_of_all_cells_V": {"mean": -0.717, "standard_error": 0.077, "cells": 127, "mean_from_the_stack_with_no_layer": -0.307}, "r2SCAN": {"vacuum_step_hafnia_less_silica_eV": -0.978, "slab_gap_eV": 3.831, "highest_filled_state_shares": {"O": 0.92, "Si": 0.0, "Hf": 0.03, "La": 0.02, "Gd": 0.04}, "lowest_empty_state_shares": {"O": 0.16, "Si": 0.0, "Hf": 0.73, "La": 0.07, "Gd": 0.04}, "threshold_shift_V": -0.106, "largest_force_left_eV_per_angstrom": 0.302, "dopants": {"Gd": {"effective_coordination_number": 5.3, "oxygen_bond_angstrom": 2.292, "share_of_its_oxygens_on_Si": 0.46, "share_of_its_oxygens_on_Hf": 0.46}, "La": {"effective_coordination_number": 5.5, "oxygen_bond_angstrom": 2.433, "share_of_its_oxygens_on_Si": 0.5, "share_of_its_oxygens_on_Hf": 0.43}}, "Si_O_Si_bridges": 40, "oxygens_on_one_Si": 16, "O_O_bonds": 0}, "structure_from_the_learned_potentials": {"cell_angstrom": [10.5, 10.5, 31.0], "elements": "O O O Si O O Si O O Si Si Si O O Si Si O Si O Si O Si Si Si O O Si O Si O O O Si Si O O Si O O Si O O Si O O O O O O O O O O Si O Si Si O O Si O O O O O O O O Si O O O O O O O Hf Hf Hf Hf Hf Hf O Hf O Hf O O O O Hf O Hf O O O Hf O O Hf O O O O O O Hf Hf O O O O Hf Hf O O O O O O O O O O Hf O O O O O Hf Hf Hf Hf O Hf O Hf O O O O O Hf O La Gd O Gd O O O Gd Gd O O O La O La O La La Gd O O Gd O O La O O O O", "tags": "100100001000001110111101111100100010100001000010111100110001100001110101211222212111111212221122221122111111212121212111212221212211222212121221111111111111111111111111111111", "positions_angstrom": [[9.647, 5.899, 14.496], [1.394, 6.51, 7.603], [8.62, 4.161, 5.346], [0.618, 5.882, 10.879], [8.257, 10.079, 8.885], [5.277, 7.773, 5.817], [3.845, 8.242, 6.385], [9.301, 0.424, 6.784], [5.062, 8.225, 10.471], [4.896, 7.31, 9.096], [1.675, 0.043, 8.971], [8.517, 4.153, 8.474], [9.757, 8.275, 7.517], [2.667, 0.768, 7.934], [8.249, 9.813, 10.519], [6.957, 1.9, 11.126], [5.75, 2.14, 12.22], [6.628, 7.547, 6.671], [4.388, 5.879, 9.654], [0.606, 6.348, 13.948], [4.076, 2.231, 10.154], [5.672, 3.809, 15.976], [4.367, 3.67, 6.388], [4.777, 7.946, 12.088], [9.506, 0.077, 11.305], [8.142, 5.126, 12.519], [8.614, 4.366, 11.229], [9.351, 9.071, 13.569], [2.022, 5.938, 6.22], [6.277, 7.185, 8.238], [8.116, 8.328, 11.037], [3.202, 4.806, 6.254], [3.911, 0.792, 6.924], [8.727, 9.536, 7.435], [6.54, 2.503, 9.684], [3.847, 7.892, 7.989], [9.617, 0.023, 13.005], [3.892, 2.138, 5.966], [4.679, 3.568, 7.978], [0.535, 7.675, 8.324], [0.061, 2.708, 6.514], [10.218, 4.504, 10.868], [7.195, 4.681, 6.016], [7.486, 8.92, 6.604], [1.434, 8.998, 8.567], [0.747, 5.16, 5.504], [6.363, 3.539, 17.47], [3.81, 9.864, 6.143], [0.181, 6.961, 9.76], [7.039, 0.3, 11.074], [4.243, 3.035, 15.958], [3.054, 2.152, 12.662], [7.202, 4.192, 7.554], [10.064, 4.243, 6.165], [5.55, 5.464, 15.948], [3.613, 5.523, 11.032], [5.148, 2.332, 8.906], [7.341, 6.294, 5.955], [0.371, 0.977, 8.77], [4.246, 2.651, 11.734], [2.053, 0.228, 10.492], [2.702, 7.331, 5.631], [9.688, 4.899, 7.617], [8.979, 2.593, 8.59], [5.714, 4.137, 5.538], [2.069, 5.193, 10.669], [4.314, 4.276, 11.756], [8.012, 4.858, 9.822], [9.943, 1.676, 7.639], [3.6, 6.788, 12.029], [5.21, 1.019, 7.92], [4.221, 9.057, 13.131], [10.029, 0.886, 25.654], [1.247, 3.902, 19.616], [10.083, 9.586, 22.01], [1.28, 3.279, 23.638], [3.032, 4.696, 24.12], [1.279, 2.034, 25.226], [8.285, 7.278, 25.229], [7.583, 9.157, 17.124], [6.532, 4.697, 24.119], [8.329, 5.408, 21.278], [5.774, 7.928, 17.332], [4.958, 7.972, 21.594], [8.114, 7.435, 18.132], [4.381, 9.406, 17.702], [9.377, 7.197, 20.773], [8.291, 8.528, 23.647], [0.691, 0.425, 13.116], [1.281, 5.807, 23.839], [10.032, 9.942, 24.132], [1.283, 8.528, 23.646], [10.32, 0.521, 19.923], [9.728, 9.449, 17.43], [10.035, 8.575, 25.609], [3.031, 8.576, 25.602], [8.281, 2.031, 25.224], [3.029, 3.329, 25.595], [4.631, 4.506, 19.587], [1.59, 8.57, 21.579], [10.03, 3.327, 25.6], [4.78, 0.558, 23.836], [6.775, 7.108, 21.15], [6.007, 7.312, 12.962], [3.051, 7.272, 21.525], [3.016, 9.929, 21.944], [4.31, 0.488, 20.596], [1.31, 3.4, 21.507], [4.783, 5.811, 23.831], [0.907, 9.104, 19.765], [6.528, 3.328, 25.59], [5.758, 1.879, 20.506], [3.029, 9.945, 24.128], [8.206, 8.779, 21.482], [3.036, 6.134, 25.648], [6.546, 4.563, 21.939], [8.283, 0.554, 23.84], [10.07, 4.608, 21.947], [0.28, 6.377, 17.988], [3.724, 0.592, 18.723], [3.03, 0.888, 25.651], [3.042, 4.458, 22.045], [1.278, 0.556, 23.841], [4.778, 3.284, 23.636], [6.53, 9.945, 24.128], [6.335, 9.627, 21.954], [6.532, 6.134, 25.647], [8.593, 9.788, 19.835], [8.286, 3.279, 23.638], [8.283, 5.807, 23.836], [10.116, 1.018, 16.857], [4.777, 3.625, 21.334], [4.779, 2.034, 25.22], [4.784, 7.28, 25.226], [10.031, 6.132, 25.652], [10.032, 4.694, 24.124], [1.249, 0.838, 15.736], [1.282, 7.279, 25.23], [8.295, 4.787, 19.449], [6.534, 8.576, 25.6], [0.954, 1.207, 18.395], [4.782, 8.533, 23.644], [6.528, 0.888, 25.648], [9.906, 7.917, 18.813], [0.358, 1.692, 21.329], [3.002, 2.865, 18.349], [8.907, 3.614, 14.274], [9.834, 2.973, 16.242], [10.199, 4.125, 18.181], [7.992, 0.698, 16.507], [4.592, 8.952, 19.92], [8.304, 2.763, 11.489], [8.208, 7.373, 13.003], [1.858, 6.336, 16.491], [1.132, 7.686, 14.741], [6.72, 3.148, 14.905], [0.442, 6.607, 12.321], [0.883, 1.974, 11.361], [1.736, 4.186, 16.98], [1.94, 3.016, 14.8], [0.244, 3.194, 13.289], [2.227, 9.701, 14.396], [6.271, 5.83, 18.378], [5.201, 7.691, 15.171], [8.6, 1.131, 13.671], [7.084, 8.796, 15.21], [7.042, 1.757, 18.557], [3.194, 2.17, 20.913], [3.249, 7.941, 16.742], [6.46, 0.724, 14.638], [4.53, 10.03, 15.777], [6.222, 10.304, 18.101], [1.797, 5.344, 14.422], [9.141, 1.873, 18.82]]}, "structure_after_r2SCAN": {"cell_angstrom": [10.5, 10.5, 31.0], "elements": "O O O Si O O Si O O Si Si Si O O Si Si O Si O Si O Si Si Si O O Si O Si O O O Si Si O O Si O O Si O O Si O O O O O O O O O O Si O Si Si O O Si O O O O O O O O Si O O O O O O O Hf Hf Hf Hf Hf Hf O Hf O Hf O O O O Hf O Hf O O O Hf O O Hf O O O O O O Hf Hf O O O O Hf Hf O O O O O O O O O O Hf O O O O O Hf Hf Hf Hf O Hf O Hf O O O O O Hf O La Gd O Gd O O O Gd Gd O O O La O La O La La Gd O O Gd O O La O O O O", "tags": "100100001000001110111101111100100010100001000010111100110001100001110101211222212111111212221122221122111111212121212111212221212211222212121221111111111111111111111111111111", "positions_angstrom": [[9.746, 5.902, 14.533], [1.394, 6.51, 7.603], [8.62, 4.161, 5.346], [0.644, 5.893, 10.873], [8.257, 10.079, 8.885], [5.277, 7.773, 5.817], [3.845, 8.242, 6.385], [9.301, 0.424, 6.784], [5.073, 8.264, 10.43], [4.896, 7.31, 9.096], [1.675, 0.043, 8.971], [8.517, 4.153, 8.474], [9.757, 8.275, 7.517], [2.667, 0.768, 7.934], [8.298, 9.845, 10.52], [7.004, 1.931, 11.109], [5.801, 2.178, 12.206], [6.628, 7.547, 6.671], [4.402, 5.88, 9.661], [0.682, 6.358, 13.936], [4.088, 2.276, 10.168], [5.761, 3.887, 15.867], [4.367, 3.67, 6.388], [4.802, 7.984, 12.04], [9.574, 0.133, 11.242], [8.214, 5.224, 12.5], [8.623, 4.437, 11.206], [9.619, 9.142, 13.534], [2.022, 5.938, 6.22], [6.277, 7.185, 8.238], [8.175, 8.376, 11.082], [3.202, 4.806, 6.254], [3.911, 0.792, 6.924], [8.727, 9.536, 7.435], [6.553, 2.495, 9.663], [3.847, 7.892, 7.989], [9.741, 0.099, 12.929], [3.892, 2.138, 5.966], [4.679, 3.568, 7.978], [0.535, 7.675, 8.324], [0.061, 2.708, 6.514], [10.219, 4.541, 10.8], [7.195, 4.681, 6.016], [7.486, 8.92, 6.604], [1.434, 8.998, 8.567], [0.747, 5.16, 5.504], [6.5, 3.604, 17.334], [3.81, 9.864, 6.143], [0.204, 6.974, 9.761], [7.098, 0.332, 11.095], [4.318, 3.141, 15.877], [3.129, 2.145, 12.674], [7.202, 4.192, 7.554], [10.064, 4.243, 6.165], [5.638, 5.54, 15.846], [3.629, 5.546, 11.044], [5.148, 2.332, 8.906], [7.341, 6.294, 5.955], [0.371, 0.977, 8.77], [4.3, 2.691, 11.746], [2.083, 0.242, 10.48], [2.702, 7.331, 5.631], [9.688, 4.899, 7.617], [8.979, 2.593, 8.59], [5.714, 4.137, 5.538], [2.09, 5.178, 10.673], [4.337, 4.316, 11.794], [7.991, 4.886, 9.801], [9.943, 1.676, 7.639], [3.603, 6.843, 11.998], [5.21, 1.019, 7.92], [4.266, 9.116, 13.074], [10.206, 0.995, 25.5], [1.432, 4.018, 19.5], [10.255, 9.706, 21.869], [1.457, 3.389, 23.484], [3.21, 4.806, 23.966], [1.457, 2.143, 25.072], [8.463, 7.388, 25.075], [7.748, 9.195, 16.962], [6.709, 4.807, 23.965], [8.496, 5.508, 21.167], [5.933, 8.008, 17.229], [5.136, 8.101, 21.453], [8.294, 7.498, 17.995], [4.593, 9.53, 17.622], [9.519, 7.29, 20.662], [8.468, 8.637, 23.493], [0.796, 0.565, 13.019], [1.459, 5.916, 23.685], [10.21, 10.052, 23.978], [1.46, 8.638, 23.492], [10.512, 0.6, 19.82], [9.886, 9.497, 17.284], [10.213, 8.684, 25.455], [3.208, 8.686, 25.448], [8.458, 2.141, 25.07], [3.206, 3.438, 25.441], [4.84, 4.564, 19.462], [1.775, 8.668, 21.444], [10.207, 3.437, 25.446], [4.958, 0.668, 23.682], [6.933, 7.221, 21.032], [6.034, 7.332, 12.878], [3.243, 7.397, 21.389], [3.188, 10.032, 21.806], [4.477, 0.614, 20.491], [1.499, 3.512, 21.375], [4.96, 5.92, 23.677], [1.081, 9.182, 19.642], [6.706, 3.437, 25.436], [5.94, 1.981, 20.456], [3.206, 10.054, 23.974], [8.382, 8.878, 21.353], [3.213, 6.243, 25.494], [6.714, 4.676, 21.819], [8.46, 0.664, 23.686], [10.246, 4.715, 21.814], [0.466, 6.487, 17.94], [4.0, 0.765, 18.595], [3.208, 0.998, 25.497], [3.224, 4.568, 21.907], [1.456, 0.666, 23.687], [4.956, 3.394, 23.482], [6.708, 10.055, 23.974], [6.515, 9.735, 21.807], [6.71, 6.244, 25.493], [8.802, 9.843, 19.702], [8.464, 3.388, 23.484], [8.461, 5.917, 23.682], [10.256, 1.048, 16.771], [4.963, 3.723, 21.227], [4.957, 2.144, 25.066], [4.961, 7.39, 25.072], [10.209, 6.242, 25.498], [10.21, 4.804, 23.97], [1.362, 0.856, 15.632], [1.46, 7.389, 25.076], [8.434, 4.862, 19.36], [6.711, 8.686, 25.446], [1.13, 1.243, 18.283], [4.959, 8.642, 23.49], [6.706, 0.997, 25.494], [10.054, 8.028, 18.706], [0.576, 1.8, 21.182], [3.214, 3.005, 18.25], [8.988, 3.655, 14.212], [10.004, 2.993, 16.129], [10.352, 4.204, 18.065], [8.134, 0.731, 16.389], [4.731, 9.084, 19.792], [8.315, 2.84, 11.474], [8.27, 7.486, 13.104], [2.06, 6.441, 16.438], [1.184, 7.707, 14.726], [6.762, 3.211, 14.765], [0.477, 6.613, 12.314], [0.99, 2.092, 11.28], [1.866, 4.258, 16.88], [2.02, 3.059, 14.742], [0.339, 3.284, 13.174], [2.226, 9.718, 14.271], [6.461, 5.898, 18.251], [5.266, 7.771, 15.076], [8.71, 1.181, 13.597], [7.268, 8.755, 15.045], [7.19, 1.823, 18.47], [3.371, 2.282, 20.81], [3.408, 8.135, 16.621], [6.548, 0.803, 14.523], [4.816, 10.168, 15.715], [6.454, 10.316, 18.05], [1.922, 5.392, 14.348], [9.318, 1.907, 18.703]]}, "run_times": ["melt and quench of 2 cells with the learned potential PET-MAD, 64 runs (174 atoms): 2,532 to 4,941 s each on 4 vCPUs (AMD EPYC, Intel Xeon).", "r²SCAN relaxation in VASP, 127 runs (174 atoms): 2,236 to 8,205 s each on 16 vCPUs (AMD EPYC, Intel Xeon).", "HSE06 single point in VASP, 4 runs (174 atoms): 1,864 to 2,504 s each on 16 vCPUs (AMD EPYC, Intel Xeon)."]}